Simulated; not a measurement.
{"material": "amorphous SiO₂/largely crystalline HfO₂ with an oxide layer of 75% Mg and 25% Pr", "family": "dipole layers between amorphous silica and largely crystalline hafnia", "design": {"dopant": "Mg", "codopant": "Pr", "share": 25}, "added_cations_1e14_per_cm2": {"Mg": 5.44, "Pr": 1.81}, "method": "Learned potentials made this structure. NEP89 quenched the two films, and PET-MAD relaxed them, and then, with every mass set to 25 u, melted the middle of the stack at 5000 K, held it at 3200 K for 4.5 ps, cooled it to 1400 K in 9 ps and then to 100 K, and relaxed it. r²SCAN in our DFT code at 500 eV (PAW, Γ point, dipole correction) then relaxed it for up to 12 steps, towards 0.12 eV/Å. Atoms tagged 0 stayed where the potentials put them, and those tagged 2 moved as one body. The undoped stacks' and crystalline oxides' values were calculated beforehand in our DFT code, with the same PAW files. A threshold shift is the vacuum step of a blank, which is the same stack with a layer of HfO₂, less this stack's. The learned potential is poor for open 4f shells, so it melted La in place of Pr, and only the DFT relaxation tells the two apart. There Pr is trivalent, with its 4f electrons held in the core, so their levels are left out of the gap.", "check_against_measurements": "This method missed its check: for six elements, differences between mean shifts were 0.32 V off, where 0.25 was allowed and predicting no change gives 0.44. That supports a large change's direction, and not its size. The other quantities are unchecked. No measured shift was compared for Pr.", "limits": "There is no silicon channel, gate metal or fixed charge, and the layer was put at the interface by hand. The potentials have no explicit long-range electrostatics. PET-MAD's energies favour large dipoles more than r²SCAN's do, so it probably exaggerates differences between layers. The slab's free faces can set its gap. The melt's height is fixed by an assumed volume for each oxide, which the added thickness mostly repeats.", "note": "This is one small glass. Its step scatters from glass to glass by 0.6 to 1.2 V, depending on the layer, so only the mean of many is a prediction. A state's shares are as our DFT code divides it among the atoms, and another division would give other shares.", "caution": "Some of these results are doubtful; see the notes after them.", "zero_of_the_shifts": "The blank only adds HfO₂ to HfO₂, which should shift nothing, yet its vacuum step lies 0.26 ± 0.05 V from that of the stack with no layer, for an unknown cause. So the zero of these shifts is unsure by about that much, and those from the blank were mostly more negative than the measured ones.", "threshold_shift_of_all_cells_V": {"mean": -0.412, "standard_error": 0.072, "cells": 128, "mean_from_the_stack_with_no_layer": -0.147}, "r2SCAN": {"vacuum_step_hafnia_less_silica_eV": -1.213, "slab_gap_eV": 4.481, "highest_filled_state_shares": {"O": 0.95, "Si": 0.0, "Hf": 0.03, "Mg": 0.01, "Pr": 0.01}, "lowest_empty_state_shares": {"O": 0.4, "Si": 0.0, "Hf": 0.59, "Mg": 0.0, "Pr": 0.0}, "threshold_shift_V": -0.21, "largest_force_left_eV_per_angstrom": 0.052, "dopants": {"Mg": {"effective_coordination_number": 4.01, "oxygen_bond_angstrom": 2.011, "share_of_its_oxygens_on_Si": 0.53, "share_of_its_oxygens_on_Hf": 0.47}, "Pr": {"effective_coordination_number": 5.27, "oxygen_bond_angstrom": 2.378, "share_of_its_oxygens_on_Si": 0.5, "share_of_its_oxygens_on_Hf": 0.75}}, "Si_O_Si_bridges": 40, "oxygens_on_one_Si": 16, "O_O_bonds": 0}, "structure_from_the_learned_potentials": {"cell_angstrom": [10.5, 10.5, 29.0], "elements": "O O Si O O O O O O Si Si O Si Si Si O O O Si O O O Si O O O Si Si O O Si O O O Si O Si O O Si O O O O O Si O Si O Si Si O O Si Si Si O O O O O Si O O O O Si Si O O O O Hf Hf O Hf O O Hf O Hf O O Hf Hf O Hf O Hf O O O O O O Hf O O O O O Hf O Hf O O Hf Hf O O Hf O O O O O O O O O Hf O O O O Hf O O Hf Hf Hf O O Hf O Hf Hf O O O O O Hf O O O O Mg Mg O Mg Mg O O O O Pr Mg Mg Pr O", "tags": "10000100011111010100010000011110100100011101110110011100100100010010101011121212111122212122221111112211112121212221212212112212111122222222112211111111111111111", "positions_angstrom": [[5.084, 4.599, 10.397], [2.27, 1.735, 8.677], [4.449, 5.534, 6.479], [8.019, 7.15, 5.486], [8.524, 3.012, 6.711], [10.456, 4.965, 10.808], [5.318, 6.712, 5.738], [0.569, 9.319, 8.927], [6.514, 10.289, 7.977], [3.119, 0.809, 9.766], [0.654, 8.621, 12.024], [5.919, 8.402, 9.985], [5.224, 0.584, 11.905], [8.897, 10.406, 16.442], [6.81, 8.898, 8.794], [4.096, 3.51, 15.864], [5.598, 1.404, 6.114], [8.334, 9.077, 9.424], [6.651, 0.181, 6.379], [6.735, 7.722, 7.684], [9.37, 0.597, 8.13], [7.798, 0.505, 17.542], [8.494, 4.187, 7.824], [1.124, 5.967, 8.602], [9.398, 8.479, 7.177], [2.342, 7.92, 7.456], [1.857, 1.486, 7.089], [9.719, 3.554, 10.487], [4.616, 0.983, 10.416], [0.097, 2.293, 10.982], [4.477, 5.066, 16.095], [7.057, 4.287, 8.524], [2.515, 5.311, 10.786], [2.818, 5.676, 6.385], [5.484, 4.293, 8.869], [7.197, 3.718, 13.674], [4.62, 2.615, 6.612], [8.17, 0.663, 5.942], [8.886, 5.684, 7.408], [5.663, 7.983, 11.536], [10.461, 10.138, 11.53], [5.906, 5.474, 15.355], [1.88, 10.378, 6.857], [5.611, 9.516, 12.156], [8.312, 3.387, 11.298], [1.114, 5.963, 10.254], [4.791, 5.529, 8.074], [0.786, 1.056, 11.756], [6.671, 3.258, 19.828], [1.972, 9.331, 8.09], [1.638, 6.504, 7.136], [6.623, 7.055, 12.391], [4.142, 0.829, 13.078], [4.042, 5.524, 11.31], [9.27, 1.555, 6.807], [6.573, 7.714, 6.065], [0.83, 7.438, 10.902], [0.367, 1.914, 6.53], [4.869, 4.063, 5.879], [8.83, 1.623, 13.31], [4.868, 2.918, 8.213], [9.285, 6.987, 6.525], [3.149, 9.836, 9.082], [3.13, 5.991, 15.805], [9.59, 3.572, 8.852], [6.321, 9.27, 5.592], [7.712, 2.587, 12.618], [9.541, 9.507, 8.433], [2.237, 0.942, 11.092], [3.066, 2.214, 6.292], [6.509, 1.569, 12.121], [0.346, 6.641, 6.134], [4.949, 4.579, 19.455], [8.26, 4.5, 19.236], [9.95, 3.368, 19.108], [3.109, 0.696, 21.976], [6.616, 0.546, 19.846], [8.359, 9.788, 21.497], [4.912, 9.734, 19.254], [6.607, 7.383, 23.511], [2.87, 9.984, 14.237], [7.376, 3.473, 17.459], [10.129, 5.786, 19.857], [6.37, 1.955, 18.333], [10.108, 5.944, 21.987], [3.105, 4.569, 23.461], [8.362, 3.279, 23.084], [4.071, 8.814, 15.265], [4.86, 8.53, 23.082], [4.297, 8.283, 18.01], [1.36, 7.06, 21.695], [4.857, 1.814, 21.691], [4.859, 7.062, 21.693], [3.106, 9.82, 23.444], [8.628, 9.675, 15.029], [8.418, 9.765, 19.341], [1.231, 5.811, 17.914], [1.341, 3.807, 14.451], [10.06, 0.588, 19.698], [6.755, 8.633, 19.119], [10.107, 7.382, 23.51], [3.109, 5.943, 21.988], [3.14, 10.489, 19.924], [1.201, 4.492, 19.354], [2.902, 1.179, 15.4], [9.958, 1.098, 16.247], [6.608, 5.946, 21.985], [3.157, 1.884, 17.206], [10.112, 2.129, 23.504], [0.009, 6.712, 16.014], [8.359, 8.533, 23.082], [1.529, 8.376, 18.099], [8.364, 4.538, 21.504], [1.363, 1.813, 21.685], [1.354, 9.785, 21.497], [4.475, 2.89, 18.507], [6.611, 9.825, 23.454], [9.988, 8.506, 19.702], [4.864, 9.786, 21.498], [10.113, 4.572, 23.462], [1.247, 9.877, 19.366], [3.109, 2.126, 23.511], [6.568, 5.818, 19.767], [9.262, 9.06, 17.386], [4.854, 4.536, 21.505], [4.858, 3.279, 23.086], [4.322, 4.885, 12.771], [6.609, 4.572, 23.456], [2.847, 7.91, 16.552], [0.802, 4.836, 16.043], [10.233, 7.174, 18.156], [3.086, 5.284, 19.88], [8.357, 7.062, 21.693], [10.111, 0.694, 21.978], [6.609, 2.132, 23.507], [1.359, 8.529, 23.082], [6.609, 0.697, 21.979], [3.111, 7.38, 23.513], [10.108, 9.823, 23.453], [8.36, 1.813, 21.691], [8.482, 6.082, 17.873], [4.844, 0.594, 17.747], [1.361, 3.278, 23.083], [1.359, 4.534, 21.502], [9.991, 8.333, 13.104], [4.268, 7.127, 11.342], [9.623, 3.891, 15.753], [6.158, 5.439, 13.354], [10.337, 2.286, 14.606], [4.875, 5.485, 17.629], [7.689, 4.077, 15.622], [10.236, 8.307, 15.014], [1.087, 1.258, 13.332], [1.674, 0.798, 18.007], [2.079, 8.999, 12.655], [1.533, 9.01, 15.426], [3.195, 2.937, 13.656], [0.04, 1.926, 17.947], [8.964, 10.109, 13.139], [6.495, 7.196, 17.422], [1.63, 3.359, 17.532]]}, "structure_after_r2SCAN": {"cell_angstrom": [10.5, 10.5, 29.0], "elements": "O O Si O O O O O O Si Si O Si Si Si O O O Si O O O Si O O O Si Si O O Si O O O Si O Si O O Si O O O O O Si O Si O Si Si O O Si Si Si O O O O O Si O O O O Si Si O O O O Hf Hf O Hf O O Hf O Hf O O Hf Hf O Hf O Hf O O O O O O Hf O O O O O Hf O Hf O O Hf Hf O O Hf O O O O O O O O O Hf O O O O Hf O O Hf Hf Hf O O Hf O Hf Hf O O O O O Hf O O O O Mg Mg O Mg Mg O O O O Pr Mg Mg Pr O", "tags": "10000100011111010100010000011110100100011101110110011100100100010010101011121212111122212122221111112211112121212221212212112212111122222222112211111111111111111", "positions_angstrom": [[5.04, 4.6, 10.389], [2.27, 1.735, 8.677], [4.449, 5.534, 6.479], [8.019, 7.15, 5.486], [8.524, 3.012, 6.711], [10.368, 4.99, 10.81], [5.318, 6.712, 5.738], [0.569, 9.319, 8.927], [6.514, 10.289, 7.977], [3.082, 0.803, 9.77], [0.509, 8.639, 11.939], [5.901, 8.42, 9.977], [5.123, 0.596, 11.921], [8.572, 10.417, 16.287], [6.81, 8.898, 8.794], [3.87, 3.551, 15.714], [5.598, 1.404, 6.114], [8.332, 9.072, 9.422], [6.651, 0.181, 6.379], [6.735, 7.722, 7.684], [9.37, 0.597, 8.13], [7.467, 0.534, 17.369], [8.494, 4.187, 7.824], [1.124, 5.967, 8.602], [9.398, 8.479, 7.177], [2.342, 7.92, 7.456], [1.857, 1.486, 7.089], [9.656, 3.569, 10.485], [4.556, 1.021, 10.429], [0.056, 2.332, 10.986], [4.219, 5.112, 15.942], [7.057, 4.287, 8.524], [2.434, 5.291, 10.775], [2.818, 5.676, 6.385], [5.484, 4.293, 8.869], [7.084, 3.745, 13.613], [4.62, 2.615, 6.612], [8.17, 0.663, 5.942], [8.886, 5.684, 7.408], [5.572, 7.992, 11.51], [10.335, 10.161, 11.425], [5.678, 5.544, 15.276], [1.88, 10.378, 6.857], [5.488, 9.521, 12.132], [8.223, 3.389, 11.244], [1.043, 5.961, 10.243], [4.791, 5.529, 8.074], [0.694, 1.042, 11.704], [6.354, 3.299, 19.692], [1.972, 9.331, 8.09], [1.638, 6.504, 7.136], [6.521, 7.067, 12.375], [4.024, 0.853, 13.07], [3.964, 5.515, 11.274], [9.27, 1.555, 6.807], [6.573, 7.714, 6.065], [0.726, 7.436, 10.85], [0.367, 1.914, 6.53], [4.869, 4.063, 5.879], [8.744, 1.647, 13.226], [4.868, 2.918, 8.213], [9.285, 6.987, 6.525], [3.149, 9.836, 9.082], [2.866, 6.02, 15.638], [9.59, 3.572, 8.852], [6.321, 9.27, 5.592], [7.614, 2.608, 12.572], [9.541, 9.507, 8.433], [2.154, 0.913, 11.061], [3.066, 2.214, 6.292], [6.434, 1.55, 12.113], [0.346, 6.641, 6.134], [4.624, 4.604, 19.32], [7.956, 4.522, 19.089], [9.65, 3.414, 18.973], [2.775, 0.728, 21.828], [6.29, 0.596, 19.701], [8.025, 9.82, 21.349], [4.586, 9.765, 19.116], [6.274, 7.415, 23.362], [2.641, 10.031, 14.172], [7.104, 3.492, 17.346], [9.81, 5.832, 19.7], [6.052, 1.986, 18.2], [9.775, 5.976, 21.839], [2.771, 4.602, 23.313], [8.028, 3.311, 22.935], [3.805, 8.843, 15.219], [4.526, 8.563, 22.933], [3.956, 8.296, 17.92], [1.026, 7.092, 21.547], [4.524, 1.847, 21.542], [4.526, 7.094, 21.544], [2.773, 9.852, 23.296], [8.342, 9.696, 14.861], [8.094, 9.806, 19.189], [0.956, 5.879, 17.772], [1.094, 3.824, 14.31], [9.721, 0.633, 19.542], [6.425, 8.697, 18.995], [9.774, 7.414, 23.362], [2.775, 5.975, 21.839], [2.807, 10.532, 19.775], [0.894, 4.555, 19.206], [2.653, 1.238, 15.306], [9.67, 1.079, 16.116], [6.274, 5.978, 21.836], [2.855, 1.92, 17.109], [9.779, 2.162, 23.356], [-0.26, 6.738, 15.856], [8.025, 8.566, 22.934], [1.189, 8.438, 17.948], [8.03, 4.57, 21.356], [1.029, 1.846, 21.537], [1.021, 9.818, 21.349], [4.164, 2.921, 18.386], [6.277, 9.858, 23.305], [9.652, 8.542, 19.546], [4.53, 9.819, 21.35], [9.78, 4.604, 23.313], [0.912, 9.931, 19.217], [2.775, 2.158, 23.362], [6.244, 5.86, 19.596], [8.906, 9.067, 17.234], [4.521, 4.568, 21.356], [4.524, 3.311, 22.937], [4.202, 4.87, 12.739], [6.276, 4.605, 23.307], [2.538, 7.923, 16.443], [0.572, 4.874, 15.899], [9.918, 7.208, 18.006], [2.768, 5.331, 19.742], [8.024, 7.095, 21.545], [9.777, 0.727, 21.829], [6.275, 2.164, 23.358], [1.025, 8.562, 22.934], [6.275, 0.729, 21.83], [2.778, 7.412, 23.365], [9.774, 9.856, 23.304], [8.026, 1.846, 21.542], [8.18, 6.079, 17.682], [4.526, 0.617, 17.614], [1.028, 3.31, 22.935], [1.025, 4.566, 21.354], [9.811, 8.365, 12.979], [4.191, 7.12, 11.275], [9.427, 3.862, 15.723], [6.03, 5.448, 13.304], [10.179, 2.279, 14.528], [4.54, 5.501, 17.496], [7.514, 4.131, 15.569], [9.974, 8.349, 14.891], [0.983, 1.207, 13.284], [1.351, 0.859, 17.876], [1.928, 9.017, 12.57], [1.266, 9.065, 15.311], [2.999, 2.95, 13.578], [-0.287, 1.99, 17.78], [8.761, 10.136, 12.996], [6.157, 7.167, 17.377], [1.359, 3.419, 17.404]]}, "notes_on_the_results": {"known_limit": "Where our DFT code holds a lanthanide's 4f shell in the core, it uses pslibrary's PAW files with an added f projector. That projector was set by agreement with VASP, so a repeat in VASP isn't wholly independent. "}, "run_times": ["melt and quench of 2 cells with the learned potential PET-MAD, 64 runs (161 atoms): 2,188 to 4,863 s each on 4 vCPUs (AMD EPYC, Intel Xeon).", "r²SCAN relaxation in our DFT code, 128 runs (161 atoms): 121 to 919 s each on 16 vCPUs (AMD EPYC, Intel Xeon).", "HSE06 single point in our DFT code, 4 runs (161 atoms): 596 to 662 s each on 16 vCPUs (AMD EPYC)."]}